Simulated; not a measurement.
{"formula": "GdBN2", "space_group": "R-3c", "property": "effective masses", "method": {"name": "r²SCAN without spin–orbit coupling or phonons, as the bare bands' conductivity masses, averaged over each edge's carriers at 300 K", "program": "The DFT code and BoltzTraP2 26.3.1", "known_error": "We have no test on magnets, whose masses depend strongly on the functional."}, "notes": ["A carrier's mass is the harmonic mean over directions.", "The distance to the next band is the least at one k-point, among the states within 0.1 eV of the edge.", "The masses are averaged over magnetic domains.", "Spin–orbit coupling on its heavy atoms can change the masses markedly.", "The moments are held in their order, which a real crystal may have lost at 300 K. Another order, even of nearly the same energy, can halve or double a heavy mass.", "The remaining notes are on the crystal's structure and ground state.", "The gap in r²SCAN is typically 20 to 30% too narrow, by our tests.", "r²SCAN can choose the wrong magnetic order, or give one to a crystal that really has none."], "caution": "The crystal's structure or ground state is in some doubt; see the notes after the results.", "structure": {"cell": {"a": 11.897, "c": 6.74}, "sites": [["Gd", "18e", 0.4539, 0, 0.25], ["B", "18e", 0.1212, 0, 0.25], ["N", "18e", 0.2442, 0, 0.25], ["N", "18e", 0.8754, 0, 0.25]], "relaxed_in": "r²SCAN", "starting_structure": "a calculated one from the Materials Project"}, "values": {"electron_mass_mₑ": 0.77, "electron_masses_by_direction_mₑ": {"in the ab plane": 0.84, "along c": 0.65}, "electron_density_of_states_mass_mₑ": 0.81, "effective_density_of_conduction_states_at_300_K_per_cm3": 1.8e+19, "conduction_bottom_at": "Γ", "distance_to_the_next_conduction_band_of_its_spin_eV": 0.08, "hole_mass_mₑ": 1.8, "hole_masses_by_direction_mₑ": {"in the ab plane": 2.5, "along c": 1.2}, "hole_density_of_states_mass_mₑ": 3.6, "effective_density_of_valence_states_at_300_K_per_cm3": 1.7e+20, "valence_top_at": "Γ", "distance_to_the_next_valence_band_of_its_spin_eV": 0.01}, "ground_state": {"method": "r²SCAN", "program": "dft", "energy_above_hull_meV_per_atom": 0, "magnetic_order": "antiferromagnetic", "kind_of_order_is_decided_in_this_method": false}, "notes_on_the_results": {"notes": ["The remaining notes are on the crystal's structure and ground state.", "Learned potentials relaxed some other structures of this formula and put them higher, and DFT didn't calculate them, so one may still be lower.", "The magnetic order is undecided, since the lowest states are too close to rank with confidence.", "The gap depends on the order: in r²SCAN and on the same k-points, another state, with a net moment of 2.3 μB per formula unit, has a gap that is 0.11 eV narrower."]}, "run_times": {"this_property": ["r²SCAN single point with band energies, 6 runs (24 atoms, 6×6×6 k-mesh, spin-polarised): from 1.7 min (bands at 1 k-point) to 4.5 min (bands at 320 k-points) on 16 vCPUs (Intel Xeon), summing to 20 min.", "BoltzTraP2, band interpolation and Boltzmann transport (24 atoms, 14 bands, 634 irreducible k-points): 13 s on 4 vCPUs (AMD EPYC).", "Together these used 5.3 vCPU-hours."]}}